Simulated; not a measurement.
{"material": "amorphous B₀.₅Ga₀.₅O₁.₂₉N₀.₁₄ on InGaP₂", "family": "amorphous insulators on silicon, germanium and other cubic channels", "design": {"channel": "InGaP2", "host": "Ga", "guest": "B", "share": 0.5, "nitrogen": 0.1}, "what": "band alignment of amorphous B₀.₅Ga₀.₅O₁.₂₉N₀.₁₄ and InGaP₂(001), as the mean of 10 stacks", "method": "A stack is periodic, with two abrupt interfaces on InGaP₂(001), and has no native oxide, interlayer, hydrogen or fixed charge. Both of the channel's faces end in Ga and In. The insulator has just enough extra anions to take the electrons of the faces' cut bonds. The channel is an unstrained, ordered cell of eight atoms, and not a random alloy. The insulator was melted and quenched between the faces by the learned potential PET-MAD, with every mass set to 25 u, under restraints that keep the channel whole, its back bonds free of anions, the anions apart and the film unpolarised. Then r²SCAN relaxed it for up to about eight steps at one k-point, with the channel's inner planes held, and lined up the two sides by the potentials at their atoms. The insulator's edges are medians over 6 cells of the glass alone, which PET-MAD quenched and r²SCAN relaxed. They are from PBE0 with 1/ε∞ of exact exchange, in one snapshot of PET-MAD's zero-point and 300 K vibrations. The channel's edges are HSE06's at r²SCAN's lattice, with the valence edge raised as spin–orbit coupling raises r²SCAN's. The code is our DFT code, but for the channel's lattice and spin–orbit shift and the glass's ε∞, which are VASP's. The optical permittivity is from r²SCAN in VASP.", "check_against_measurements": {"summary": "This method failed its check, against internal photoemission from one group on 12 channels and photoemission from seven groups on silicon. Between channels, a change in the insulator's conduction edge over the channel's valence edge was 0.68 eV off (root mean square), where 0.5 was allowed and predicting no change gives 0.70. A change of insulator was 0.69 eV off for electrons, against 0.64, and 0.87 for holes, against 0.92. Without silica, both were about twice as far off as predicting no change. Against internal photoemission, the conduction edges of insulators other than silica lay 0.5 eV too low on silicon, on average, and 0.5 eV too high on germanium. Barriers for holes were 0.7 eV too high on average, and Al₂O₃'s and HfO₂'s on silicon 0.9 to 2.3 eV too high. Nine of the alloy channels weren't compared, SiGe among them. The channel's gap, which the barrier for electrons subtracts, is unchecked, as are the density, the permittivity and the bonds.", "properties": {}}, "caveats": ["The potential feels no long-range field, and it sets where the ions near the interface end up, and so the interface's dipole. Melting eight pairs again in r²SCAN moved their mean barriers by up to 0.7 eV, and the standard errors leave that out.", "A stack has a gap if r²SCAN gives it over 0.3 eV at its one k-point. The others are averaged in, and the mean is unsound if they are the majority.", "By our own rule, a cell is partly crystallised if its cations' strongest Bragg peak is over half a perfect crystal's. Glassy ones have 0.15 to 0.4 of it, and some lie between.", "The hybrid's gaps of these glasses can miss those of real films by about 2 eV either way. Silica's is 9.9 eV against a measured 8.9 (Afanas'ev and Stesmans, 2000)."], "percent_of_stacks_with_a_gap": 90.0, "channel_gap_ev": 1.741, "values": {"electron_barrier_ev": 1.923, "hole_barrier_ev": 2.654, "insulator_gap_ev": 6.318, "density_g_cm3": 3.235, "optical_permittivity": 2.683}, "standard_errors_of_sampling": {"electron_barrier_ev": 0.111, "hole_barrier_ev": 0.167, "insulator_gap_ev": 0.168, "density_g_cm3": 0.063, "optical_permittivity": 0.046}, "standard_deviation_between_stacks_ev": 0.315, "with_the_glass_edges_from": {"r2scan": {"electron_barrier_ev": 0.953, "hole_barrier_ev": 0.85}, "hse06": {"electron_barrier_ev": 1.327, "hole_barrier_ev": 1.566}, "dielectric_dependent_pbe0_at_rest": {"electron_barrier_ev": 2.094, "hole_barrier_ev": 2.824}}, "partly_crystallised_but_counted_with_the_rest": {"stacks": "0 of 10", "cells_of_the_glass": "0 of 6"}, "definitions": "The barrier for holes is the channel's valence edge less the insulator's, and that for electrons is the insulator's conduction edge less the channel's. By our own rule, the glass's valence edge passes over one filled level for every 20 anions, which in oxides usually puts it 0.2 to 0.7 eV under the highest, and with nitrogen can put it further. Its conduction edge passes over up to as many empty levels that are spread over fewer than ten atoms.", "run_times": ["r²SCAN and HSE06 on the channel's crystal in our DFT code (8 atoms): 85 s on 16 vCPUs (Intel Xeon).", "melt, quench and vibrations of the glass with PET-MAD, 6 runs (131 atoms): 3,171 to 3,318 s each on 4 vCPUs (AMD EPYC).", "r²SCAN relaxation of the glass in our DFT code, 6 runs (131 atoms): 313 to 1,326 s each on 16 vCPUs (Intel Xeon).", "levels of the glass in our DFT code, once with HSE06 and twice with dielectric-dependent PBE0, 6 runs (131 atoms): 345 to 1,066 s each on 16 vCPUs (AMD EPYC, Intel Xeon).", "melt and quench of the insulator on the channel with PET-MAD, 10 runs (265 atoms): 756 to 1,950 s each on 16 vCPUs (AMD EPYC, Intel Xeon).", "r²SCAN relaxation of the stack in our DFT code, 10 runs (265 atoms): 202 to 1,606 s each on 16 vCPUs (AMD EPYC, Intel Xeon)."]}